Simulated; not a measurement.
{"formula": "Eu3Fe5O12", "space_group": "Ia-3d", "property": "the elastic constants, and the bulk, shear and Young's moduli", "method": {"name": "small strains, starting from the crystal as relaxed in RPBE", "program": "our DFT code", "run_in": "RPBE", "as_run": ["Our DFT code strained the relaxed crystal, in RPBE."], "in_general": "The cell is strained slightly along each independent direction, its atoms are relaxed, and the elastic constants are read from the stresses, in the ground state's own method and magnetic order. The moduli are Hill's means for a dense polycrystal at 0 K. They say how a perfect crystal gives at first, and nothing of when it yields or breaks. Our DFT code, VASP or ABINIT gives the forces and stresses, and our own scripts fit the constants to them. Outside our DFT code they also relax the atoms, and they correct VASP's stress for its cutoff.", "caveats": ["The ground state's runs didn't search the filling of the open d or f shell, so a state of lower energy, perhaps with a gap, may have been missed."]}, "notes": ["Our DFT code strained the relaxed crystal, in RPBE."], "values": {"bulk_modulus_in_GPa": 116, "shear_modulus_in_GPa": 54, "Young's_modulus_in_GPa": 141}, "structure": {"cell": {"a": 12.712}, "sites": [["Eu", "24c", 0.125, 0, 0.25], ["Fe", "16a", 0, 0, 0], ["Fe", "24d", 0.375, 0, 0.25], ["O", "96h", 0.0305, 0.052, 0.6502]], "relaxed_in": "RPBE", "starting_structure": "a measured one from the Crystallography Open Database"}, "notes_on_the_results": {"notes": ["Elastic constants in GPa (atoms relaxed under strains of about 2%): C₁₁ = 189, C₁₂ = 80.2, C₄₄ = 54.5.", "A polycrystal, by Hill's mean: bulk modulus 116 GPa, shear modulus 54.4 GPa, Young's modulus 141 GPa, Poisson's ratio 0.30."]}, "run_times": {"this_calculation": ["Our DFT code, RPBE relaxation in a fixed cell for the elastic constants, 2 runs (80 atoms, 6×6×6 k-mesh, spin-polarised, 6 steps): 64 min to 2.3 h each on 32 vCPUs.", "Our DFT code, RPBE relaxation in a fixed cell for the elastic constants (80 atoms, 6×6×6 k-mesh, spin-polarised, 2 steps): 9.9 min on 16 vCPUs (AMD EPYC).", "Together these used 109 vCPU-hours."]}}